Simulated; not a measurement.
{"fragment": "SiI", "formula": "SiI", "face": "hexagonal MoSi₂(10-11)", "about": "Part of a network of reactions for the thermal atomic layer deposition of MoSi2 on itself. The slab was cut from the crystal at rev-vdW-DF2's lattice (a = 4.612, c = 6.600 Å), and is 6.8 Å thick, with its lowest 45% of atoms held and Si outermost. In rev-vdW-DF2 it had the lowest surface energy, by only 0.7%, of 24 endings of 6 low-index faces that aren't polar, each in its smallest cell, at chemical potentials midway between those of the film's equilibria with its two neighbouring solids. In rev-vdW-DF2's tests of this slab with Cl, CO and an adatom, a finer k-mesh than the energies' moved an energy of adsorption by up to 0.02 eV (1.5%), a wider cell (where the site was the same) by 0.02 eV (1.3%), and more held layers by 0.03 eV (2.0%), where the percentages are of those energies' mean size. The solid MoSi2 of a cycle's reactions is the usual form, against which this one's static energy is +0.028 eV an atom in rev-vdW-DF2. The film is taken to be this form of the crystal, though it may grow in another, or be amorphous.", "method": "Plane-wave PAW DFT. rev-vdW-DF2 made the structures and vibrations, from starts that learned potentials proposed, and r²SCAN+rVV10, optB88-vdW and RPBE are single points on those structures. optB88-vdW is close kin to rev-vdW-DF2, so their agreement shows little, and RPBE has no dispersion, so it binds large fragments too weakly. A star marks what is adsorbed. Each fragment is alone in its cell on a clean face, where a film that grows is crowded and rough. Energies are electronic, with no zero-point energy unless they say so. The slab is Mo18Si42, with its lowest 27 atoms held, in a cell of 1.07 nm² by 22.5 Å, with a dipole correction. Its k-mesh is 2×2 shifted for structures and 3×3 for energies, which are extrapolated from a Gaussian smearing of 0.2 eV. Each energy had a search for lower electronic states. rev-vdW-DF2's also tested for a magnet, and the other methods have spin only where it found one. Free molecules and solids were relaxed in rev-vdW-DF2 too, in cells and meshes of their own, and each method has one cutoff for them and the slab. Atoms count as bonded within 1.22 times the sum of their covalent radii plus 0.1 Å, and hollows of different stacking aren't told apart. Wavenumbers are with the slab held still, so by the reduced mass the stretch of a bond to one of its atoms is too low, by up to about half where that atom is much the lighter.", "search": "The learned potential PET-MAD relaxed 40 starts, which were made by docking it at random sites. It then tried 16 changes to the lowest. Another learned potential relaxed 48 more starts. DFT relaxed 3 of the proposed structures.", "known_errors": ["Against 9 binding energies of H, O and small molecules on Ru, Rh and Ir, derived from measurements, the mean absolute error was 0.33 eV (29% of the mean size) in rev-vdW-DF2, 0.49 (43%) in r²SCAN+rVV10, 0.33 (29%) in optB88-vdW and 0.29 (25%) in RPBE. In rev-vdW-DF2, all of them were too strong. RPBE's error is mostly that of NH₃ and two alkanes, which it binds too weakly or not at all. In rev-vdW-DF2, 7 differences between them of over 0.2 eV (0.61 on average) were 25% off, and 100% had the right sign. So rev-vdW-DF2 missed our pass mark (0.2 eV and 25%, with differences under 50% off and 85% right in sign). Trends between faces are barely tested. No measured case had a halogen, a precursor or a large ligand, or was on Mo or a compound.", "A random 75 early fragments were searched again, about three times as hard and from another seed. In rev-vdW-DF2 that found a state over 0.1 eV lower (3% of a mean formation energy) in 6 of them, by at most 0.8 eV. The larger ones among them had had about 50 to 65 starts on PET-MAD, where later ones have 112."], "first_starts_that_became_something_else_on_PET-MAD": {"I* + Si*": 6}, "formation_energy_eV": {"reaction": "SiH4(g) + HI(g) → SiI* + 2.5 H2(g)", "rev-vdW-DF2": -1.83, "r²SCAN+rVV10": -1.86, "optB88-vdW": -1.7, "RPBE": -1.27, "range": "0.59 eV, 35% of their mean size (0.16 eV without RPBE)", "signs": "agree"}, "in_rev-vdW-DF2": {"bonded": "Si to 2 Mo and 3 Si", "bonds_to_the_slab_Å": {"Si1–Si(s)": [2.44, 2.56, 2.92], "Si1–Mo(s)": [2.59, 2.59]}, "own_bonds_Å": {"Si1–I2": 2.48}, "bader_charge_e": -0.12, "bader_charges_e": {"Si1": 0.32, "I2": -0.44}, "work_function_eV": {"clean": 5.07, "with_it": 5.05}, "d_band_centre_of_the_bonded_atoms_when_clean_eV": -0.19, "largest_move_of_a_slab_atom_Å": 0.26, "wavenumbers_cm-1": "28 32 98 180 212 394", "poses_and_their_eV_above_it_on_the_structures_mesh": [["Si to 2 Mo and 3 Si", 0.0], ["Si to 2 Mo and 2 Si", 0.13], ["Si to 1 Mo and 4 Si", 0.21]], "structure_Å": "Si1 0.00 0.00 0.43; I2 0.72 0.00 2.81; Mo(s) 1.28 -0.75 -1.69; Mo(s) -0.12 2.04 -1.17; Si(s) 2.33 1.45 -0.57; Si(s) -0.89 -2.07 -0.51; Si(s) -2.44 0.65 0.02"}, "run_times": ["a search for a fragment's poses with the learned potential PET-MAD (62 atoms): 93 s on 16 vCPUs (AMD EPYC).", "relaxations with a learned potential, and not DFT (62 atoms): 5 s on one shared H100.", "rev-vdW-DF2 relaxation of a slab, 4 runs (60 to 62 atoms): 35 to 65 s each on 16 vCPUs (AMD EPYC, Intel Xeon).", "rev-vdW-DF2 single point on a slab, with a search for lower electronic states, 3 runs (60 to 62 atoms): 17 to 202 s each on 16 vCPUs (AMD EPYC).", "r²SCAN+rVV10 single point on a slab, with a search for lower electronic states, 2 runs (60 to 62 atoms): 61 to 94 s each on 16 vCPUs (AMD EPYC, Intel Xeon).", "optB88-vdW single point on a slab, with a search for lower electronic states, 2 runs (60 to 62 atoms): 30 to 101 s each on 16 vCPUs (Intel Xeon).", "RPBE single point on a slab, with a search for lower electronic states, 2 runs (60 to 62 atoms): 16 to 34 s each on 16 vCPUs (AMD EPYC, Intel Xeon).", "rev-vdW-DF2 force constants of an adsorbate by finite differences in the DFT code (62 atoms): 326 s on 16 vCPUs (Intel Xeon)."]}